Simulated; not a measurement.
{"formula": "La2Au3Al4Sn", "space_group": "P-4m2", "property": "Bader charges", "method": {"name": "r²SCAN, with Bader's analysis of the density", "program": "our DFT code", "known_error": "In our tests on over 100 crystals, our DFT code's and VASP's mean charges of an element differed by 0.01 e in the median, and by about 0.3 e at most, in perchlorates, where our DFT code's match a calculation with all the electrons."}, "notes": ["Sites are numbered by element in the order of the structure's list, and are given only where an element's atoms differ by 0.05 e or more.", "A Bader charge is not an oxidation state: in a salt it's usually smaller, and in an alloy it also counts how the atoms share the space.", "Our own script averages the atoms' charges, and gives any maximum of the density on a bond between two like atoms of a non-metal or metalloid to those atoms.", "Electrons between the atoms, as in an electride, count as an atom's unless the density has a maximum there.", "The values leave out spin–orbit coupling."], "values": {"mean_charges_e": {"La": 1.53, "Au": -2.64, "Al": 1.48, "Sn": -1.07}, "charges_of_unlike_sites_e": {"Au1": -1.84, "Au2": -3.04, "Al1": 1.62, "Al2": 1.6, "Al3": 1.35}, "mean_basin_volumes_Å3": {"La": 22.9, "Au": 33.3, "Al": 9.8, "Sn": 28.7}}, "structure": {"cell": {"a": 4.469, "c": 10.702}, "sites": [["La", "2g", 0, 0.5, 0.2563], ["Au", "1a", 0, 0, 0], ["Au", "2g", 0, 0.5, 0.6229], ["Al", "1c", 0.5, 0.5, 0.5], ["Al", "1d", 0, 0, 0.5], ["Al", "2g", 0, 0.5, 0.8543], ["Sn", "1b", 0.5, 0.5, 0]], "relaxed_in": "r²SCAN", "starting_structure": "a calculated one from the Alexandria database"}, "ground_state": {"method": "r²SCAN", "program": "our DFT code", "energy_above_hull_meV_per_atom": 11, "magnetic_order": "none"}, "run_times": {"this_property": ["Our DFT code, r²SCAN single point with Bader charges (10 atoms, 384 k-points): 30 s on 4 vCPUs (AMD EPYC)."]}}